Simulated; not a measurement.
{"formula": "Ca2Pt7GaP3", "space_group": "I-4m2", "property": "plasma frequency and Fermi velocity", "method": {"name": "r²SCAN", "program": "The DFT code and BoltzTraP2 26.3.1", "known_error": "In our tests on 28 metals, its plasma frequencies missed the measured ones by 13% in the median and were mostly too high, most of all in the magnets Fe and FeSn, at 1.7 and 2.6 times the measured."}, "notes": ["BoltzTraP2 interpolated the bands from 245 irreducible k-points. The sums over the Fermi surface are at 300 K, without spin–orbit coupling. The plasma frequency is Drude's, unscreened. All electrons are taken to have one mean free path λ, which isn't calculated. Correlations that make electrons heavier are left out."], "values": {"plasma_frequency_eV": 2.37, "rms_fermi_velocity_1e5_m_per_s": 3.34, "resistivity_times_mean_free_path_1e-16_ohm_m2": 31.6, "lowest_plasma_frequency_eV": 0.82, "highest_plasma_frequency_eV": 2.84, "resistivity_times_mean_free_path_along_best_axis_1e-16_ohm_m2": 22.2, "resistivity_times_mean_free_path_along_worst_axis_1e-16_ohm_m2": 221}, "structure": {"cell": {"a": 4.009, "c": 27.098}, "sites": [["Ca", "4e", 0, 0, 0.3335], ["Pt", "2a", 0, 0, 0], ["Pt", "4e", 0, 0, 0.2065], ["Pt", "4f", 0, 0.5, 0.0724], ["Pt", "4f", 0, 0.5, 0.5745], ["Ga", "2b", 0, 0, 0.5], ["P", "2c", 0, 0.5, 0.25], ["P", "4e", 0, 0, 0.1224]], "relaxed_in": "r²SCAN", "starting_structure": "a calculated one, made by putting other elements into a structure from the Materials Project or the Crystallography Open Database and relaxing it with the learned potential PET-OMat"}, "ground_state": {"method": "r²SCAN", "program": "dft", "energy_above_hull_meV_per_atom": 0, "magnetic_order": "none"}, "notes_on_the_results": {"notes": ["The plasma frequency is 2.84 eV in the ab plane and 0.82 along c, with a root mean square of 2.37. On their own k-mesh, these sums have 0.32 states per eV and atom at the Fermi level.", "The resistivity times λ is 22.2 × 10⁻¹⁶ Ω m² in the ab plane and 221 along c, with a harmonic mean of 31.6."]}, "run_times": {"this_property": ["r²SCAN single point with band energies (13 atoms, 200 k-points, bands at 45 k-points): 37 s on 4 vCPUs (AMD EPYC).", "r²SCAN single point with band energies, 4 runs (13 atoms, 200 k-points): from 15 s (bands at 106 k-points) to 39 s (bands at 320 k-points) on 16 vCPUs (AMD EPYC), summing to 2.0 min.", "BoltzTraP2, band interpolation and Boltzmann transport, 3 runs (13 atoms, 10 bands): from 4 s (45 irreducible k-points) to 5 s (245 irreducible k-points) on 4 vCPUs (AMD EPYC), summing to 13 s.", "Together these used 35 vCPU-minutes."]}}